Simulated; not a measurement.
{"formula": "Sr2MgAg3", "space_group": "Fmmm", "property": "plasma frequency and Fermi velocity", "method": {"name": "r²SCAN", "program": "The DFT code and BoltzTraP2 26.3.1", "known_error": "In our tests on 28 metals, its plasma frequencies missed the measured ones by 13% in the median and were mostly too high, most of all in the magnets Fe and FeSn, at 1.7 and 2.6 times the measured."}, "notes": ["BoltzTraP2 interpolated the bands from 724 irreducible k-points. The sums over the Fermi surface are at 300 K, without spin–orbit coupling. The plasma frequency is Drude's, unscreened. All electrons are taken to have one mean free path λ, which isn't calculated. Correlations that make electrons heavier are left out."], "values": {"plasma_frequency_eV": 4.85, "rms_fermi_velocity_1e5_m_per_s": 6.94, "resistivity_times_mean_free_path_1e-16_ohm_m2": 15.5, "lowest_plasma_frequency_eV": 4.2, "highest_plasma_frequency_eV": 5.23, "resistivity_times_mean_free_path_along_best_axis_1e-16_ohm_m2": 13.7, "resistivity_times_mean_free_path_along_worst_axis_1e-16_ohm_m2": 20.3}, "structure": {"cell": {"a": 8.451, "b": 9.63, "c": 16.517}, "sites": [["Sr", "8f", 0.25, 0.25, 0.25], ["Sr", "8g", 0.243, 0, 0], ["Mg", "8i", 0, 0, 0.3334], ["Ag", "8i", 0, 0, 0.1675], ["Ag", "16m", 0, 0.247, 0.4157]], "relaxed_in": "r²SCAN", "starting_structure": "a calculated one from the Alexandria database"}, "ground_state": {"method": "r²SCAN", "program": "dft", "energy_above_hull_meV_per_atom": 62, "magnetic_order": "none"}, "notes_on_the_results": {"notes": ["The plasma frequency is 5.23 eV along c, 5.05 along b and 4.20 along a, with a root mean square of 4.85. On their own k-mesh, these sums have 0.52 states per eV and atom at the Fermi level.", "The resistivity times λ is 13.7 × 10⁻¹⁶ Ω m² along c, 14.2 along b and 20.3 along a, with a harmonic mean of 15.5."]}, "run_times": {"this_property": ["r²SCAN single point with band energies, 7 runs (12 atoms, 128 k-points): from 13 s (bands at 50 k-points) to 32 s (bands at 296 k-points) on 16 vCPUs, summing to 2.8 min.", "BoltzTraP2, band interpolation and Boltzmann transport, 4 runs (12 atoms): from 5 s (7 bands, 50 irreducible k-points) to 10 s (8 bands, 724 irreducible k-points) on 4 vCPUs (AMD EPYC), summing to 28 s.", "Together these used 47 vCPU-minutes."]}}